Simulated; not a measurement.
{"formula": "Pb2(C2O4)Cl2", "space_group": "C2/m", "property": "relaxed structure and formation energy", "method": {"name": "r²SCAN", "program": "dft", "known_error": "On oxides and halides in our tests, it missed measured formation enthalpies by 0.07 eV per atom and volumes by 1% on average. Its competing phases and elements may have used any of our builds. Put on one zero, their energies agreed within 0.13 meV per atom in nine of ten, but about one magnetic run in fifty ended in another state."}, "notes": ["A learned potential took the relaxation's first steps, and DFT finished it. No distortion of lower symmetry was looked for, except any that an order of spins or orbitals brings, so the crystal may be unstable against one.", "The values with spin–orbit coupling rest on a further run, with no atom moved. All the others leave it out. In our tests on four compounds of Pb, formation energies lay 0.12 eV per atom below measured enthalpies on average without the coupling, and 0.03 below with it.", "The hull is built from a list of measured and predicted phases of these elements, in the same method. Most of those were relaxed by a learned potential and then loosely by DFT, which in a few left the potential's cell as it was.", "Without spin–orbit coupling, which lowers free atoms of Tl, Pb, Bi and Po, the cohesive energy is too high.", "The formation energy is relative to fcc Pb, graphite, O₂ molecules and Cl₂ molecules.", "Our list of phases has no other structure of this formula, so none was compared.", "The gap in r²SCAN is typically 20 to 30% too narrow, by our tests."], "structure": {"cell": {"a": 5.933, "b": 5.902, "c": 9.474, "beta": 95.64}, "sites": [["Pb", "4i", 0.2332, 0, 0.2758], ["C", "4g", 0, 0.3686, 0], ["O", "8j", 0.057, 0.2708, 0.8914], ["Cl", "4i", 0.2718, 0, 0.6164]], "relaxed_in": "r²SCAN", "before_relaxation": {"source": "a calculated one from the Materials Project", "space_group": "C2/m", "cell": {"a": 6.034, "b": 5.97, "c": 9.517, "beta": 94.94}, "sites": [["Pb", "4i", 0.2285, 0, 0.2772], ["C", "4g", 0, 0.3696, 0], ["O", "8j", 0.0574, 0.2715, 0.8905], ["Cl", "4i", 0.2729, 0, 0.6162]]}}, "values": {"formation_energy_eV_per_atom": -1.333, "energy_above_hull_meV_per_atom": 49, "cohesive_energy_eV_per_atom": 4.81, "band_gap_eV": 3.27, "gap_is_direct": false, "least_direct_gap_eV": 3.48, "density_g_per_cm3": 5.77, "volume_Å3_per_atom": 16.51, "magnetic_order": "none", "formation_energy_with_spin_orbit_eV_per_atom": -1.263, "band_gap_with_spin_orbit_eV": 3.18, "least_direct_gap_with_spin_orbit_eV": 3.28, "dimensions_of_bonding": 3, "is_polar": false, "nearest_neighbours_Å": {"C–O": 1.26, "Pb–O": 2.5, "Pb–Cl": 3.01}, "neighbours": {"Pb": "4 O (2 at 2.50 and 2 at 2.74 Å) and 5 Cl at 3.01 to 3.26 Å", "C": "2 O at 1.26 Å (125° apart) and 1 C at 1.55 Å", "O": "1 C at 1.26 Å and 2 Pb at 2.50 and 2.74 Å", "Cl": "5 Pb at 3.01 to 3.26 Å"}, "shortest_distances_of_other_pairs_Å": {"Pb–C": 3.28}, "lowest_mixture_of_other_formulas": [{"formula": "Pb2(CO3)Cl2", "space_group": "P4/mbm", "share_of_atoms": 0.8, "formation_energy_eV_per_atom": -1.472, "structure_is_from": "the Materials Project"}, {"formula": "CO2", "space_group": "Pa-3", "share_of_atoms": 0.15, "formation_energy_eV_per_atom": -1.365, "structure_is_from": "the Materials Project"}, {"formula": "C", "share_of_atoms": 0.05}], "energy_above_that_mixture_meV_per_atom": 49}, "notes_on_the_results": {"notes": ["Through its 4 O and 5 Cl, Pb shares faces with 4 Pb, edges with 4 Pb, and corners with 4 Pb. That count leaves out C.", "The relaxed crystal is itself among the listed phases, one from the Materials Project, and the Materials Project or the COD lists a sample in its space group.", "No moments survive from a start with parallel spins.", "The band gap is indirect, from a point near k = (0.56, 0.41, 0.19) to a point near k = (0.17, 0, −0.44). The least direct gap lies at a point near k = (0.47, 0.43, 0.33). Here k is in the reciprocal axes of the conventional cell."]}, "run_times": {"relaxation_and_ground_state": ["r²SCAN single point, 2 runs (10 atoms): 7 s (48 k-points) and 10 s (64 k-points, spin-polarised) on 4 vCPUs (AMD EPYC).", "r²SCAN relaxation (10 atoms, 64 k-points, 8 steps): 22 s on 4 vCPUs (AMD EPYC).", "r²SCAN relaxation (10 atoms, 256 k-points, 2 steps): 9 s on 16 vCPUs (AMD EPYC).", "r²SCAN single point with band energies (10 atoms, 64 k-points, bands at 134 k-points): 8 s on 16 vCPUs (AMD EPYC).", "r²SCAN single point with band energies, 3 runs (10 atoms, 64 k-points): from 7 s (bands at 15 k-points) to 21 s (bands at 45 k-points) on 4 vCPUs (AMD EPYC), summing to 38 s.", "r²SCAN+SOC single point with band energies (10 atoms, 48 k-points, bands at 15 k-points): 8 s on 16 vCPUs (AMD EPYC).", "Together these used 12 vCPU-minutes."]}}